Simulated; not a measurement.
{"formula": "BN", "space_group": "F-43m", "property": "relaxed structure and ground state", "method": {"name": "r²SCAN0", "program": "dft", "in_general": "The crystal is relaxed with density functional theory in a plane-wave PAW code, using r²SCAN0, a hybrid of r²SCAN with a quarter of exact exchange, with spin. DFT starts from a learned potential's guess (PET-MAD or PET-OMat) where that lies near the starting structure, and from the starting structure too where the guess goes far. A few collinear magnetic orders are tried wherever a moment survives, and the relaxation keeps the starting symmetry unless such an order lowers it. All this is at 0 K, for perfectly ordered crystals, without zero-point energy, spin–orbit coupling, a Hubbard U or long-range dispersion forces. Here r²SCAN relaxes each crystal first and searches its magnetic orders. r²SCAN0 then relaxes it again on a coarser k-mesh, and its energy is corrected to the usual mesh by the change that r²SCAN shows between the two. In HSE06, where we tested it, that leaves an error of about 2 meV per atom in an insulator, and up to 20 in a metal. Where both functionals give a crystal no moments and a gap of over 0.15 eV, and r²SCAN shows that the coarser mesh displaces its structure, that is corrected in the same way."}, "structure": {"cell": {"a": 3.59}, "sites": [["B", "4a", 0, 0, 0], ["N", "4c", 0.25, 0.25, 0.25]], "relaxed_in": "r²SCAN0", "starting_structure": "a measured one from the Crystallography Open Database", "before_relaxation": {"space_group": "F-43m", "cell": {"a": 3.615}, "sites": [["B", "4a", 0, 0, 0], ["N", "4c", 0.25, 0.25, 0.25]]}}, "values": {"volume_Å3_per_atom": 5.78, "density_g_per_cm3": 3.56, "formation_energy_eV_per_atom": -1.384, "band_gap_eV": 6.91, "least_direct_gap_eV": 11.9, "magnetic_order": "none"}, "measured": ["Measured at an unlisted temperature: a = 3.615 Å (Wyckoff, Crystal Structures, volume 1, 1963; COD 9008834). That crystal was made under high pressure. The relaxed volume is 2.1% smaller."], "notes_on_the_results": {"notes": ["Relaxed BN: space group F-43m, 2 atoms in the primitive cell, 5.78 Å³ per atom, 3.56 g/cm³", "Neighbours: B has 4 N at 1.55 Å. N has 4 B at 1.55 Å.", "Formation energy: −1.384 eV per atom, from α-rhombohedral B (space group R-3m) and N₂ molecules.", "Magnetism: no moments.", "r²SCAN had relaxed the crystal to 5.88 Å³ per atom.", "Band gap (r²SCAN0): 6.91 eV, indirect, from Γ to X. The least direct gap is 11.90 eV, at Γ. On this structure r²SCAN's gap is 5.02 eV, and its least direct gap is 9.67 eV."]}, "run_times": {"this_calculation": ["r²SCAN single point, 4 runs (2 atoms): from 2 s to 4 s (both of those: 15×15×15 k-mesh) on 4 vCPUs (Intel Xeon), summing to 11 s.", "r²SCAN relaxation (2 atoms, 9×9×9 k-mesh, 4 steps): 2 s on 4 vCPUs (Intel Xeon).", "r²SCAN0 relaxation (2 atoms, 6×6×6 k-mesh, 4 steps): 22 s on 16 vCPUs (Intel Xeon).", "r²SCAN single point with band energies, 2 runs (2 atoms, 9×9×9 k-mesh): 1 s (bands at 146 k-points) and 3 s (bands at 5 k-points) on 4 vCPUs (Intel Xeon).", "r²SCAN0 single point with band energies (2 atoms, 432 k-points, bands at 1 k-point): 2 s on 16 vCPUs (Intel Xeon).", "Together these used 7.5 vCPU-minutes."]}}